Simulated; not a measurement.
{"formula": "C12H16NiS8", "space_group": "P1", "property": "relaxed structure and formation energy", "method": {"name": "r²SCAN+rVV10", "program": "dft", "known_error": "On molecular and organic crystals with hydrogen in our tests, none with a Hubbard U, it put 14 formation energies 0.1 eV per atom below their measured enthalpies, and made volumes 5% too small, on average. Its competing phases and elements may have used any of our builds. Put on one zero, their energies agreed within 0.13 meV per atom in nine of ten, but about one magnetic run in fifty ended in another state."}, "notes": ["The hull is built from a list of measured and predicted phases of these elements, in the same method. Most of those were relaxed by a learned potential and then loosely by DFT, which in a few left the potential's cell as it was.", "In our tests the cohesive energies of 22 transition metals missed by 0.4 eV per atom on average, and a compound carries its elements' errors in proportion.", "The formation energy leaves out zero-point energy, which matters with so much hydrogen.", "The cohesive energy is relative to free atoms, and not to free molecules.", "An organic compound can lie far above the hull and still keep, since its bonds change only over high barriers.", "The groups are judged by their atoms' distances, and leave out bonds to metals.", "A label such as C1 counts that element's sites, in the structure's order.", "Our list of phases has no other structure of this formula, so none was compared."], "caution": "Some of these results are doubtful; see the notes after them.", "values": {"formation_energy_eV_per_atom": -0.062, "energy_above_hull_meV_per_atom": 115, "cohesive_energy_eV_per_atom": 4.37, "band_gap_eV": 0.21, "gap_is_direct": true, "least_direct_gap_eV": 0.21, "density_g_per_cm3": 1.84, "volume_Å3_per_atom": 11.59, "magnetic_order": "none", "covalent_groups_of_non_metals_per_formula_unit": {"C6H8S4": 2}, "dimensions_of_bonding": 0, "is_polar": true, "nearest_neighbours_Å": {"C–H": 1.09, "C–C": 1.39, "C–S": 1.71, "Ni–S": 2.12}, "neighbours": {"Ni": "4 S (2 at 2.12 and 2 at 2.13 Å) [NiS₄ square]", "C1, C4, C9 and C12": "1 C at 1.39 Å and 2 S at 1.71 to 1.74 Å", "C2, C6, C7 and C11": "3 H at 1.09 Å and 1 C at 1.52 to 1.53 Å", "C3, C5, C8 and C10": "1 H at 1.09 Å, 2 C at 1.52 to 1.53 Å (C–C–C 112 to 113°) and 1 S at 1.82 to 1.83 Å", "H1, H2, H3, H4, H5, H6, H7, H8, H9, H10, H11, H12, H13, H14, H15 and H16": "1 C at 1.09 Å", "S1, S4, S5 and S8": "2 C at 1.73 to 1.83 Å (105 to 106° apart)", "S2, S3, S6 and S7": "1 C at 1.71 to 1.72 Å and 1 Ni at 2.12 to 2.13 Å (C–S–Ni 105 to 106°)"}, "lowest_mixture_of_other_formulas": [{"formula": "CH4", "space_group": "I-43m", "share_of_atoms": 0.54, "formation_energy_eV_per_atom": -0.258, "structure_is_from": "the Materials Project"}, {"formula": "C", "share_of_atoms": 0.216}, {"formula": "S", "share_of_atoms": 0.162}, {"formula": "NiS2", "space_group": "Pa-3", "share_of_atoms": 0.081, "formation_energy_eV_per_atom": -0.46, "structure_is_from": "the Materials Project"}], "energy_above_that_mixture_meV_per_atom": 115}, "measured": ["Measured at an unlisted temperature: a = 6.978 Å, b = 7.899 Å, c = 9.217 Å, α = 70.10°, β = 75.45° and γ = 75.28° (Branzea et al., Journal of the American Chemical Society, 2016; COD 4130427). The relaxed volume is 5.6% smaller. In the measured cell, the relaxed fractional coordinates put every atom but H within 0.16 Å of its measured place, and every H within 0.40 Å. A measured place of H is often rough, above all where it was found with X-rays, which hardly see H and put it too near the atom that it is bonded to.", "Measured: volume 12.28 Å³/atom (293 K, diffraction)."], "structure": {"cell": {"a": 6.851, "b": 7.604, "c": 9.095, "alpha": 71.08, "beta": 75.83, "gamma": 76.81}, "sites": [["Ni", "1a", 0.0018, 0.0001, 0.0004], ["C", "1a", 0.0709, 0.1765, 0.6413], ["C", "1a", 0.1709, 0.4519, 0.1654], ["C", "1a", 0.2159, 0.3892, 0.3325], ["C", "1a", 0.2626, 0.1571, 0.6765], ["C", "1a", 0.4196, 0.2602, 0.348], ["C", "1a", 0.4348, 0.5643, 0.7592], ["C", "1a", 0.5971, 0.3444, 0.2293], ["C", "1a", 0.6266, 0.6086, 0.6367], ["C", "1a", 0.7476, 0.8234, 0.3218], ["C", "1a", 0.7485, 0.718, 0.6848], ["C", "1a", 0.8123, 0.612, 0.844], ["C", "1a", 0.9283, 0.8337, 0.3607], ["H", "1a", 0.014, 0.5252, 0.1639], ["H", "1a", 0.1929, 0.3321, 0.1183], ["H", "1a", 0.2111, 0.512, 0.3717], ["H", "1a", 0.2705, 0.5514, 0.0881], ["H", "1a", 0.3488, 0.6902, 0.7923], ["H", "1a", 0.336, 0.5083, 0.7139], ["H", "1a", 0.4121, 0.124, 0.3349], ["H", "1a", 0.4775, 0.4565, 0.8642], ["H", "1a", 0.5842, 0.3498, 0.1108], ["H", "1a", 0.5985, 0.4862, 0.2334], ["H", "1a", 0.66, 0.8564, 0.6883], ["H", "1a", 0.7426, 0.2563, 0.2523], ["H", "1a", 0.6807, 0.6191, 0.9388], ["H", "1a", 0.722, 0.4784, 0.6182], ["H", "1a", 0.926, 0.6775, 0.8639], ["H", "1a", 0.8752, 0.4645, 0.8507], ["S", "1a", 0.0054, 0.2687, 0.4557], ["S", "1a", 0.1183, 0.9244, 0.212], ["S", "1a", 0.2918, 0.067, 0.8706], ["S", "1a", 0.4823, 0.2168, 0.5422], ["S", "1a", 0.5361, 0.7387, 0.4521], ["S", "1a", 0.7217, 0.9066, 0.127], ["S", "1a", 0.8758, 0.1002, 0.7918], ["S", "1a", 0.9882, 0.7589, 0.5479]], "relaxed_in": "r²SCAN+rVV10", "before_relaxation": {"source": "a measured one from the Crystallography Open Database", "space_group": "P1", "cell": {"a": 6.978, "b": 7.899, "c": 9.217, "alpha": 70.1, "beta": 75.45, "gamma": 75.28}, "sites": [["Ni", "1a", 0, 0, 0], ["C", "1a", 0.0661, 0.1677, 0.6433], ["C", "1a", 0.1565, 0.4406, 0.1683], ["C", "1a", 0.1987, 0.3804, 0.3348], ["C", "1a", 0.2499, 0.1582, 0.6789], ["C", "1a", 0.4063, 0.2652, 0.3519], ["C", "1a", 0.4479, 0.5696, 0.754], ["C", "1a", 0.5745, 0.3547, 0.2348], ["C", "1a", 0.6373, 0.6145, 0.6326], ["C", "1a", 0.7508, 0.8297, 0.3202], ["C", "1a", 0.7572, 0.7169, 0.6807], ["C", "1a", 0.8269, 0.6089, 0.8378], ["C", "1a", 0.9299, 0.8327, 0.3585], ["H", "1a", 0.0248, 0.5154, 0.1648], ["H", "1a", 0.1628, 0.3345, 0.1375], ["H", "1a", 0.1852, 0.4898, 0.3669], ["H", "1a", 0.2555, 0.5097, 0.0978], ["H", "1a", 0.3602, 0.6812, 0.7657], ["H", "1a", 0.3793, 0.5034, 0.7194], ["H", "1a", 0.4118, 0.1472, 0.3365], ["H", "1a", 0.4856, 0.4959, 0.853], ["H", "1a", 0.5546, 0.3768, 0.1301], ["H", "1a", 0.5735, 0.4688, 0.2508], ["H", "1a", 0.6739, 0.8348, 0.6888], ["H", "1a", 0.7018, 0.275, 0.2494], ["H", "1a", 0.7117, 0.5835, 0.9187], ["H", "1a", 0.7237, 0.4999, 0.6189], ["H", "1a", 0.8989, 0.6801, 0.8638], ["H", "1a", 0.9137, 0.4958, 0.8291], ["S", "1a", 0.0019, 0.2541, 0.4574], ["S", "1a", 0.1185, 0.9186, 0.2109], ["S", "1a", 0.2827, 0.0737, 0.8702], ["S", "1a", 0.465, 0.2228, 0.5443], ["S", "1a", 0.5446, 0.7472, 0.4504], ["S", "1a", 0.7229, 0.9129, 0.1272], ["S", "1a", 0.8754, 0.0926, 0.7913], ["S", "1a", 0.991, 0.7571, 0.5439]]}}, "notes_on_the_results": {"notes": ["DFT reaches this structure both by itself and after a learned potential has taken the relaxation's first steps. No distortion of lower symmetry was looked for, except any that an order of spins or orbitals brings, so the crystal may be unstable against one.", "With a gap as narrow as this crystal's, r²SCAN+rVV10 can put the wrong valley lowest, as it does in Ge.", "Its volume ends 6% smaller than in the measured structure from which it began. The calculation leaves out thermal and zero-point expansion.", "The strongest bonds, judged by their lengths, form separate NiC₁₂H₁₆S₈ groups, and the shortest contact between those is H–H at 2.26 Å. Between atoms other than H it is C–C at 3.56 Å.", "The formation energy is relative to ferromagnetic fcc Ni, graphite, H₂ molecules and orthorhombic S₈.", "No lower state came from starting with parallel spins.", "The band gap is direct, at the zone-boundary point k = (0.5, 0.5, 0). Here k is in the reciprocal axes of the conventional cell.", "In r²SCAN+rVV10, a gap as narrow as this crystal's is often half the real one, or less."]}, "run_times": {"relaxation_and_ground_state": ["The learned potential PET-OMat, first guess at the structure, which DFT may not use (37 atoms): 25 s on 4 vCPUs (AMD EPYC).", "r²SCAN+rVV10 single point, 8 runs (37 atoms): from 10 s (36 k-points, light settings) to 42 s (100 k-points, spin-polarised) on 16 vCPUs (AMD EPYC), summing to 2.7 min.", "r²SCAN+rVV10 relaxation, 5 runs (37 atoms): from 15 s (48 k-points, 2 steps) to 56 s (100 k-points, 2 steps) on 16 vCPUs, summing to 2.5 min.", "r²SCAN+rVV10 single point with band energies, 2 runs (37 atoms, 60 k-points): 18 s (bands at 39 k-points) and 36 s (bands at 190 k-points) on 16 vCPUs (AMD EPYC).", "Together these used 98 vCPU-minutes."]}}